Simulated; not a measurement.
{"material": "amorphous Sn₈Te₈₅S₇", "family": "selector and phase-change alloys", "design": {"base": "Te", "second": "Sn", "second_percent": 8, "third": "S", "third_percent": 7, "fourth": null, "fourth_percent": 0}, "nominal_atomic_percent": {"S": 7.0, "Sn": 8.0, "Te": 85.0}, "method": "One cell of this glass, which learned potentials quenched from the melt and DFT then relaxed. One cell's values scatter about the glass's. The melts were cooled under a load, which was chosen to bring six trial glasses near their measured densities. So fast a quench leaves more disorder than a real glass has, and the composition may really crystallise or unmix. VASP then calculated the cells in r²SCAN+rVV10 at one k-point, without spin. A learned potential proposes how the ions follow a strain or a field, and directions in which it slides are pinned. That can leave one cell's modulus a fifth too high. The moduli are Voigt's averages, an upper bound. Neighbours are counted within 0.4 Å of the sum of their covalent radii but not across four-membered rings, and their means are over the atoms. The mean bond length averages each kind of bond's median. The formation energy is from the elements' crystals and molecules, with no correction. The electrons' responses are plain r²SCAN's. The spectrum is of independent electrons on a finer mesh, with the empty bands raised by HSE06's shift. Tauc's line is fitted where α is 100,000 to 400,000 per cm. The index is at 1550 nm, from that spectrum alone. The index leaves out the defects' absorption, below the Tauc gap or under 0.25 eV in r²SCAN. A nearly gapless cell's index can be a fifth from the others'.", "check_against_measurements": {"summary": "Against measurements on chalcogenide films and glasses, this method's mean error, and its root-mean-square error in a change, were: density 3% low and 4% (32 cases, and 1 with no value); Young's modulus 14% low and 20% (32 cases); index 7% high and 11% (18 cases); dielectric constant κ 4% high and 24% (8 cases, and 2 with no value); Tauc gap 22% low and 29% (27 cases). Over amorphous materials of all sorts, they were 1% high and 2% for 50 bond lengths, and 1% high and 13% for 53 coordination numbers. Between like materials the Tauc gap did no better than predicting no change. There were too few cases to judge dielectric constant κ. No formation energy or thermal conductivity was compared.", "properties": {"density": {"bar": "met", "least_change_taken_as_resolved": "10%"}, "Young's modulus": {"bar": "missed, with an error in a change of 20%, against a bar of 13% and 44% for predicting no change", "least_change_taken_as_resolved": "22%"}, "refractive index": {"bar": "missed, with an error in a change of 11%, against a bar of 3.5% and 22% for predicting no change", "least_change_taken_as_resolved": "13%"}, "mean bond length": {"bar": "missed, with an error in a change of 2.7% among films, against a bar of 2% and 22% for predicting no change", "least_change_taken_as_resolved": "4%"}, "mean coordination number": {"bar": "missed, with an error in a change of 13% (15% among films), against a bar of 10% and 69% for predicting no change", "least_change_taken_as_resolved": "17%"}}, "failed": {"Tauc gap, between like materials": "an error in a change of 29%, against a bar of 9% and 24% for predicting no change"}}, "atoms_in_the_cell": {"S": 7, "Sn": 8, "Te": 85}, "density_g_per_cm3": 5.754, "youngs_modulus_gpa": 24.929, "mean_coordination": 2.52, "mean_bond_length_angstrom": 2.848, "formation_energy_ev_per_atom": 0.047, "bulk_modulus_gpa": 17.116, "shear_modulus_gpa": 9.914, "failures": [], "structure_from_the_learned_potential": {"cubic_cell_side_angstrom": 14.92, "positions_angstrom": {"S": [[14.363, 1.856, 8.963], [2.837, 5.857, 13.49], [0.142, 2.063, 5.463], [3.214, 9.731, 13.014], [2.405, 0.179, 7.582], [14.012, 13.794, 7.047], [1.016, 7.696, 11.181]], "Sn": [[13.067, 1.209, 6.786], [1.683, 5.297, 11.252], [4.629, 13.071, 3.571], [1.511, 8.026, 13.766], [0.448, 14.381, 9.286], [3.142, 9.061, 10.576], [1.079, 14.473, 5.43], [1.554, 2.639, 7.606]], "Te": [[5.218, 0.456, 9.093], [5.228, 14.254, 13.962], [3.738, 5.508, 2.344], [12.958, 4.37, 9.672], [11.996, 10.581, 8.598], [13.946, 10.523, 11.349], [9.437, 6.887, 2.594], [5.491, 6.009, 4.441], [9.381, 4.21, 11.441], [2.689, 7.575, 7.466], [7.354, 2.186, 12.838], [2.897, 8.342, 2.019], [11.812, 1.083, 4.159], [3.949, 3.571, 5.925], [9.197, 1.26, 5.037], [8.869, 9.249, 0.168], [11.064, 6.304, 10.278], [8.255, 13.211, 13.534], [0.445, 9.638, 7.19], [6.381, 13.032, 6.115], [11.574, 1.453, 14.247], [5.315, 10.462, 0.5], [9.701, 10.571, 10.73], [10.602, 13.133, 1.78], [1.272, 4.114, 0.039], [7.617, 0.751, 10.363], [1.842, 1.134, 11.934], [12.491, 4.625, 1.739], [8.206, 7.598, 8.402], [6.426, 6.427, 14.136], [9.24, 0.693, 0.945], [4.559, 5.521, 8.399], [9.01, 7.055, 13.326], [2.347, 11.725, 5.239], [3.114, 0.775, 3.616], [12.941, 11.743, 4.684], [11.065, 12.832, 13.954], [13.36, 4.948, 5.386], [5.571, 11.371, 10.278], [10.482, 1.514, 8.327], [4.074, 11.721, 7.469], [3.994, 13.542, 11.24], [6.838, 10.281, 4.835], [6.81, 7.93, 2.877], [0.814, 11.971, 13.024], [7.52, 10.631, 12.726], [14.118, 13.878, 3.123], [12.418, 13.87, 10.923], [9.098, 4.319, 3.559], [3.307, 3.044, 10.321], [1.321, 10.904, 2.285], [10.874, 4.159, 14.197], [12.715, 6.949, 13.002], [10.066, 4.448, 6.316], [5.725, 4.566, 12.189], [6.18, 2.118, 6.689], [1.025, 5.135, 4.126], [13.537, 7.96, 8.464], [14.249, 4.035, 12.209], [10.9, 13.55, 8.408], [0.605, 5.742, 8.247], [10.367, 10.387, 6.308], [11.094, 1.498, 11.222], [12.051, 10.191, 2.557], [6.021, 9.114, 7.363], [0.676, 7.925, 3.83], [5.484, 2.691, 1.849], [6.399, 14.909, 1.773], [3.206, 2.096, 14.311], [9.011, 13.422, 4.814], [14.352, 2.442, 1.591], [7.307, 11.696, 2.022], [7.496, 4.878, 7.579], [14.062, 10.677, 0.515], [11.85, 9.629, 13.22], [5.295, 7.12, 10.682], [7.921, 3.596, 0.734], [8.275, 12.397, 9.115], [1.423, 0.045, 1.465], [3.38, 12.536, 0.572], [12.605, 7.446, 4.424], [1.311, 11.241, 9.382], [14.382, 14.365, 13.486], [14.051, 6.747, 0.589], [10.183, 7.599, 6.29]]}}, "structure_relaxed_by_dft": {"cubic_cell_side_angstrom": 15.137, "positions_angstrom": {"S": [[14.584, 1.88, 9.234], [2.8, 5.841, 13.656], [0.001, 2.285, 5.655], [3.217, 9.852, 13.158], [2.367, 0.452, 7.664], [14.153, 14.131, 7.189], [1.038, 7.794, 11.462]], "Sn": [[13.229, 1.332, 7.103], [1.627, 5.369, 11.414], [4.493, 13.051, 3.642], [1.614, 8.097, 14.033], [0.483, 14.653, 9.369], [3.15, 9.062, 10.775], [0.974, 14.908, 5.565], [1.487, 2.879, 7.747]], "Te": [[5.368, 0.717, 8.863], [5.155, 14.325, 14.005], [4.106, 5.438, 2.214], [13.084, 4.398, 9.887], [12.188, 10.897, 8.747], [14.13, 10.604, 11.549], [9.695, 6.715, 2.634], [5.696, 6.087, 4.442], [9.509, 4.235, 11.721], [2.643, 7.604, 7.786], [7.161, 2.095, 12.893], [3.188, 8.122, 1.815], [11.967, 1.515, 4.484], [3.94, 3.86, 6.099], [9.315, 1.034, 5.092], [9.036, 9.44, 15.134], [11.078, 6.252, 10.459], [8.357, 13.32, 13.666], [0.337, 9.809, 7.578], [6.311, 13.118, 6.078], [11.57, 1.467, 14.52], [5.444, 10.598, 0.376], [9.807, 10.777, 10.773], [10.74, 13.254, 1.797], [1.32, 4.082, 15.082], [7.673, 1.093, 10.341], [2.042, 1.204, 12.005], [12.74, 4.677, 1.755], [8.358, 7.82, 8.37], [6.729, 6.111, 14.671], [9.009, 0.543, 0.653], [4.623, 5.718, 8.673], [9.075, 7.113, 13.535], [2.122, 12.08, 5.56], [3.148, 0.635, 3.626], [13.294, 12.066, 4.657], [11.137, 13.109, 14.124], [13.815, 5.189, 5.089], [5.699, 11.481, 10.486], [10.668, 1.555, 8.587], [4.054, 12.112, 7.569], [4.147, 13.729, 11.326], [6.967, 10.445, 4.932], [7.16, 7.983, 2.979], [0.741, 12.138, 13.253], [7.619, 10.621, 12.818], [14.16, 14.34, 3.178], [12.708, 14.144, 11.175], [9.179, 4.249, 3.618], [3.36, 3.216, 10.457], [1.362, 10.937, 2.286], [10.976, 4.217, 14.576], [13.01, 7.023, 13.19], [10.172, 4.458, 6.354], [5.715, 4.573, 12.542], [6.143, 2.175, 6.548], [1.325, 5.24, 4.159], [13.644, 8.202, 8.968], [14.474, 4.06, 12.462], [11.019, 13.835, 8.706], [0.334, 5.863, 8.547], [10.793, 10.497, 6.371], [11.279, 1.551, 11.54], [12.081, 10.715, 2.576], [6.151, 9.11, 7.275], [1.092, 8.06, 3.658], [5.42, 2.429, 1.917], [6.369, 14.778, 1.817], [3.228, 1.966, 14.512], [9.171, 13.497, 4.658], [14.553, 2.452, 1.569], [7.377, 11.879, 1.931], [7.765, 5.15, 7.598], [14.39, 11.006, 0.508], [12.012, 9.676, 13.234], [5.347, 7.283, 11.012], [7.911, 3.338, 0.753], [8.333, 12.701, 9.365], [1.348, 15.054, 1.53], [3.47, 12.58, 0.455], [13.175, 7.87, 4.803], [1.539, 11.282, 9.6], [14.52, 14.538, 13.647], [14.358, 6.913, 0.47], [10.681, 7.74, 6.366]]}}, "run_times": ["melt and quench on a learned NEP in LAMMPS, and an anneal on PET-MAD-S 1.6, 6 runs (100 atoms): 823 to 995 s each on 4 vCPUs (AMD EPYC).", "r²SCAN+rVV10 relaxation in VASP, 6 runs (100 atoms): 1,017 to 2,514 s each on 16 vCPUs (AMD EPYC, Intel Xeon).", "r²SCAN response to a field in VASP, with no result, 3 runs: 103 to 10,444 s each on 16 vCPUs (AMD EPYC, Intel Xeon).", "r²SCAN+rVV10 elastic constants in VASP, 5 runs (100 atoms): 1,126 to 1,966 s each on 16 vCPUs (AMD EPYC, Intel Xeon).", "HSE06 levels in VASP, 4 runs (100 atoms): 219 to 490 s each on 16 vCPUs (AMD EPYC, Intel Xeon).", "r²SCAN optical spectrum in VASP, 4 runs (100 atoms): 561 to 960 s each on 16 vCPUs (AMD EPYC).", "r²SCAN response to a field in VASP (100 atoms): 15,809 s on 16 vCPUs (AMD EPYC).", "r²SCAN+rVV10 elastic constants in VASP, with no result: 210 s on 16 vCPUs (AMD EPYC)."]}